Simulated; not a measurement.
{"formula": "YPuBr6", "space_group": "C2", "property": "effective masses", "method": {"name": "r²SCAN+rVV10 without spin–orbit coupling or phonons, as the bare bands' conductivity masses, averaged over each edge's carriers at 300 K", "program": "The DFT code and BoltzTraP2 26.3.1"}, "notes": ["The layers lie in the ab plane.", "A carrier's mass is the harmonic mean over directions.", "The distance to the next band is the least at one k-point, among the states within 0.1 eV of the edge.", "The masses are averaged over magnetic domains.", "The moments are held in their order, which a real crystal may have lost at 300 K. Another order, even of nearly the same energy, can halve or double a heavy mass.", "Values are capped at 50 mₑ. A heavier mass is only rough, and the interpolation's noise can make it far too light.", "In reality an actinide's 5f bands are much changed by spin–orbit coupling and by correlation, which are left out, so the figures for any edge that is made of them are only a rough guide.", "The remaining notes are on the crystal's structure and ground state.", "A partly filled 5f shell has several states in r²SCAN, and a calculation can end in one that is up to 0.1 eV per atom above the lowest, with another gap and another ranking of the magnetic orders.", "r²SCAN puts the filled 5f levels of plutonium too high and the empty ones too low, so the real gap may be much wider than r²SCAN's, as it was by 1.5 to 2 eV in our tests of three dioxides.", "With spin–orbit coupling a gap in r²SCAN+rVV10 is usually too narrow, so it needn't be nearer the real one than the gap without.", "r²SCAN+rVV10 can choose the wrong magnetic order, or give one to a crystal that really has none."], "caution": "Some of these results are doubtful; see the notes after them.", "values": {"electron_mass_mₑ": "over 50", "electron_masses_by_direction_mₑ": {"along b": 32, "at 4° from a": "over 50", "at 4° from the normal to the ab plane": "over 50"}, "electron_mass_within_layers_mₑ": 46, "electron_density_of_states_mass_mₑ": 16, "effective_density_of_conduction_states_at_300_K_per_cm3": 1.6e+21, "distance_to_the_next_conduction_band_of_its_spin_eV": 0.05, "hole_mass_mₑ": "over 50", "hole_masses_by_direction_mₑ": {"at 7° from c": "over 50", "along b": "over 50", "at 7° from the normal to the bc plane": "over 50"}, "hole_mass_within_layers_mₑ": "over 50", "hole_density_of_states_mass_mₑ": 26, "effective_density_of_valence_states_at_300_K_per_cm3": 3.3e+21, "distance_to_the_next_valence_band_of_its_spin_eV": 0.17}, "structure": {"cell": {"a": 7.199, "b": 12.517, "c": 6.746, "beta": 110.86}, "sites": [["Y", "2a", 0, 0, 0], ["Pu", "2a", 0, 0.3324, 0], ["Br", "4c", 0.2316, 0.1614, 0.2564], ["Br", "4c", 0.2396, 0.996, 0.753], ["Br", "4c", 0.2504, 0.3413, 0.7509]], "relaxed_in": "r²SCAN+rVV10", "starting_structure": "a calculated one from the Open Quantum Materials Database"}, "ground_state": {"method": "r²SCAN+rVV10", "program": "dft", "energy_above_hull_meV_per_atom": 25, "magnetic_order": "antiferromagnetic", "kind_of_order_is_decided_in_this_method": false}, "notes_on_the_results": {"notes": ["Electrons: 31.5 mₑ along b, 88 at 4° from a and 350 at 4° from the normal to the ab plane, with a harmonic mean of 65. Within the layers the mass runs from 31.5 mₑ along b to 89 along a, with a harmonic mean of 46.5, or 38.7 with the heavier counted as 50. Their density-of-states mass, with all bands and valleys, is 15.9 mₑ. At the edge's own wavevector, the next band of its spin lies 0.11 eV higher. Among the states within 0.1 eV of the edge, that vertical distance falls to about 0.05 eV.", "Holes: 4700 mₑ at 7° from c, 9600 along b and 30000 at 7° from the normal to the bc plane, with a harmonic mean of 8600. Within the layers the mass runs from 9600 mₑ along b to 23000 along a, with a harmonic mean of 14000. Their density-of-states mass, with all bands and valleys, is 25.8 mₑ. At the edge's own wavevector, the next band of its spin lies 0.18 eV lower. Among the states within 0.1 eV of the edge, that vertical distance falls to about 0.17 eV.", "HSE06 puts a band edge in another valley, so the masses may differ from these.", "The gap of these bands, 1.07 eV, is well under HSE06's, 3.46, so their edges may be other states than the real ones, or have other shapes.", "The magnetic cell is twice as large as the crystal's primitive cell. That folds the bands, so the next band can be the same one, brought from another wavevector.", "The remaining notes are on the crystal's structure and ground state.", "The ground state's moments on plutonium are the spins alone, without the orbital moments that spin–orbit coupling brings. The real moments on plutonium, and their order, may be quite different, or they may vanish.", "The magnetic order is undecided, since the lowest states are too close to rank with confidence.", "In its magnetic order, a distortion shifts atoms by up to 0.01 Å, which is averaged out in the structure that is given."], "on_the_method": {"known_error": "We have no test on magnets or on bands as narrow as its electrons' and holes', whose masses depend strongly on the functional, and whose real carriers often hop as small polarons."}}, "run_times": {"this_property": ["r²SCAN+rVV10 single point with band energies, 5 runs (16 atoms, 96 k-points, spin-polarised): from 5.0 min (bands at 40 k-points) to 12 min (bands at 320 k-points) on 16 vCPUs (Intel Xeon), summing to 41 min.", "BoltzTraP2, band interpolation and Boltzmann transport (16 atoms, 10 bands, 55 irreducible k-points): 4 s on 4 vCPUs (AMD EPYC).", "Together these used 11 vCPU-hours."]}}